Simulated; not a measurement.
{"formula": "Cs3PaU2Te6", "space_group": "C2/m", "property": "altermagnetism and spin splitting", "method": {"name": "r²SCAN+rVV10", "program": "dft", "known_error": "Its classing of a given order agreed with a second analysis for all 137 antiferromagnets in our tests, so it is as sure as the calculated order and structure."}, "notes": ["These values belong to the calculated collinear order, which may well not be the real one, and another order would have others.", "The values leave out spin–orbit coupling.", "The remaining notes are on the crystal's structure and ground state.", "Few compounds of Pa have been made, so a missing competing phase is likelier than usual.", "A partly filled 5f shell has several states in r²SCAN, and a calculation can end in one that is up to 0.1 eV per atom above the lowest, with another gap and another ranking of the magnetic orders. In our tests, r²SCAN's volumes for metals with moments on uranium, plutonium or americium ran from 6% too small to 15% too large.", "The moments on protactinium and uranium are the spins alone, without the orbital moment, which opposes the spin and is usually as large or larger. The real moments on protactinium and uranium, and their order, may be quite different, and in many such metals they vanish.", "DFT can miss strong correlation in the 5f bands of protactinium and uranium, so the real states at the Fermi level may be quite different.", "r²SCAN+rVV10 can give a metal moments that are too large, or that the real one lacks, and can choose the wrong order."], "caution": "The crystal's structure or ground state is in some doubt; see the notes after the results.", "structure": {"cell": {"a": 7.825, "b": 13.649, "c": 9.375, "beta": 106.37}, "sites": [["Cs", "2a", 0, 0, 0], ["Cs", "4g", 0, 0.3317, 0], ["Pa", "2d", 0, 0.5, 0.5], ["U", "4h", 0, 0.1655, 0.5], ["Te", "4i", 0.2366, 0, 0.6993], ["Te", "8j", 0.2305, 0.3346, 0.6976]], "relaxed_in": "r²SCAN+rVV10", "starting_structure": "a calculated one from the Alexandria database"}, "values": {"is_altermagnet": false, "largest_spin_moment_within_a_sphere_μB": 2.78}, "ground_state": {"method": "r²SCAN+rVV10", "program": "dft", "energy_above_hull_meV_per_atom": 0, "magnetic_order": "antiferromagnetic", "kind_of_order_is_decided_in_this_method": false}, "notes_on_the_results": {"notes": ["In the calculated order, spins are parallel out to 9.13 Å, and opposed in all of the Pa–U pairs at 9.36 Å and in all of the U–U pairs at 9.37 Å. The real crystal's pattern can be another.", "It isn't an altermagnet, since a translation takes one spin's atoms to the other's, which makes the two spins' bands the same at every k-point. None of the orders that were searched is one.", "The remaining notes are on the crystal's structure and ground state.", "The magnetic order is undecided, since the lowest states are too close to rank with confidence."]}}